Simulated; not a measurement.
{"material": "Al₀.₉₃₇₅Ga₀.₀₆₂₅As₀.₅₆₂₅P₀.₄₃₇₅/Ge on Ge(110)", "family": "junctions between semiconductors of different families", "design": {"substrate": "Ge", "face": "110", "first": "Al0.9375Ga0.0625As0.5625P0.4375", "second": "Ge"}, "junction": "Al₀.₉₃₇₅Ga₀.₀₆₂₅As₀.₅₆₂₅P₀.₄₃₇₅/Ge on Ge(110)", "substrate": "Ge", "face": "110", "method": "VASP. Each layer is strained to the substrate's lattice and relaxed in r²SCAN+rVV10. Its band edges are HSE06's, plus the shift that spin–orbit coupling gives the valence edge in r²SCAN. A superlattice of the two, relaxed in r²SCAN, lines them up. An alloy's conduction edge is the centre of its lowest unfolded valley. Its valence edge comes from the centre of its cell's three top levels, split again by the standard three-band formula, with its parents' calculated splitting under this strain and the cell's own strength of spin–orbit coupling.", "check_against_measurements": {"summary": "Against 14 measured junctions between families, the barrier for holes missed by 0.38 eV on average and by up to 0.75. Ten have germanium or its tin alloy as one side, six of them from one laboratory, and all ten steps came out too large in size. Only two join a III–V to a II–VI, and both came out about 0.2 eV too small. The other two, with silicon and copper chloride, came out 0.6 eV too small, and silicon-rich layers were left out of these rules after that was seen. Ten were measured on (001), where the offset depends on the interface's make-up, and all were calculated on (110). Barriers for electrons missed by 0.34 on average, their changes were no better than predicting none, and the gaps weren't scored.", "properties": {"barrier for holes": {"bar": "missed, with values 0.38 eV off on average against a bar of 0.34, though its error in a change is 0.17 where predicting no change has 0.49", "least_change_taken_as_resolved": "0.65 eV"}}, "failed": {"barrier for electrons": "an error in a change of 0.34 eV, against a bar of 0.17 and 0.33 for predicting no change"}}, "limits": "The atoms are at rest and the interfaces abrupt. Each layer is taken as coherent and uniform, whether or not it could be grown so. This method's gaps are mostly too small, by up to about 0.3 eV in cubic III–V compounds, 0.5 in cubic II–VI ones and 0.9 in ZnO, so it can close a narrow gap that is really open. Real interfaces between families mix and dope each other, which is left out. Against the centre of the top levels in cells of 256 atoms, in r²SCAN without spin–orbit coupling, an alloy's valence edge was mostly within 0.04 eV, but up to 0.12 too low in alloys of very unlike anions, whose highest, partly localised level lay up to 0.18 above it. The small cell also mixes the valleys, so the conduction edge can lie 0.3 eV above the cell's lowest level, and is then uncertain by about 0.1.", "definition": "A barrier is the step in energy that a carrier meets in passing from the first layer into the second, as the mean of the superlattice's two interfaces. For electrons it is the second layer's conduction edge less the first's, and for holes the first layer's valence edge less the second's.", "barriers_eV": {"HSE06": {"electrons": 0.088, "holes": -1.306}, "HSE06 with spin–orbit coupling": {"electrons": 0.088, "holes": -1.364}}, "alignment_as_calculated": "of type II, with electrons in the first layer and holes in the second, whose edges lie 0.63 eV apart (within the method's error of touching), though its smaller barrier is near enough to zero for the method's error to change the type", "first_layer": {"material": "Al0.9375Ga0.0625As0.5625P0.4375", "cell": "one special quasirandom structure of 32 atoms", "unstrained_a_by_Vegards_law_A": 5.576, "mean_strain_in_plane_percent": 1.33, "strain_along_growth_axis_percent": -0.78, "mean_tensile_stress_in_plane_GPa": 2.3, "mean_bond_lengths_A": {"Al–As": 2.458, "Al–P": 2.394, "Ga–As": 2.472, "Ga–P": 2.392}, "band_gap_eV": {"HSE06": 2.029, "HSE06 with spin–orbit coupling": 1.992}, "HSE06_valleys_above_conduction_edge_eV": {"X": [0.0, 0.0, 0.02], "Δ": [0.14, 0.14, 0.16], "L": [0.77, 0.78, 0.96, 0.94], "Γ": [0.99]}, "splitting_of_top_two_valence_bands_from_its_parents_under_this_strain_eV": 0.121, "small_cells_own_highest_level_above_the_valence_edge_eV": 0.031, "structure_before_relaxing": {"cell_A": [[7.99, 0.0, 0.0], [0.0, 11.3, 0.0], [0.0, 0.0, 7.824]], "symbols": ["Al", "As", "Al", "As", "Al", "As", "Al", "As", "Al", "As", "Al", "As", "Ga", "P", "Al", "As", "Al", "As", "Al", "As", "Al", "P", "Al", "P", "Al", "P", "Al", "P", "Al", "P", "Al", "P"], "positions_A": [[0.0, 0.0, 0.978], [0.0, 1.412, 2.934], [1.998, 2.825, 2.934], [1.998, 4.238, 0.978], [0.0, 0.0, 4.89], [0.0, 1.412, 6.846], [1.998, 2.825, 6.846], [1.998, 4.238, 4.89], [0.0, 5.65, 0.978], [0.0, 7.062, 2.934], [1.998, 8.475, 2.934], [1.998, 9.888, 0.978], [0.0, 5.65, 4.89], [0.0, 7.062, 6.846], [1.998, 8.475, 6.846], [1.998, 9.888, 4.89], [3.995, 0.0, 0.978], [3.995, 1.412, 2.934], [5.993, 2.825, 2.934], [5.993, 4.238, 0.978], [3.995, 0.0, 4.89], [3.995, 1.412, 6.846], [5.993, 2.825, 6.846], [5.993, 4.238, 4.89], [3.995, 5.65, 0.978], [3.995, 7.062, 2.934], [5.993, 8.475, 2.934], [5.993, 9.888, 0.978], [3.995, 5.65, 4.89], [3.995, 7.062, 6.846], [5.993, 8.475, 6.846], [5.993, 9.888, 4.89]]}, "structure_after_relaxing": {"cell_A": [[7.99, 0.0, 0.0], [0.0, 11.3, 0.0], [0.0, 0.0, 7.824]], "symbols": ["Al", "As", "Al", "As", "Al", "As", "Al", "As", "Al", "As", "Al", "As", "Ga", "P", "Al", "As", "Al", "As", "Al", "As", "Al", "P", "Al", "P", "Al", "P", "Al", "P", "Al", "P", "Al", "P"], "positions_A": [[-0.052, -0.057, 0.975], [-0.023, 1.408, 2.94], [1.996, 2.819, 2.934], [2.013, 4.27, 0.962], [-0.046, -0.065, 4.893], [-0.021, 1.411, 6.84], [2.046, 2.773, 6.844], [2.013, 4.269, 4.904], [-0.008, 5.676, 0.929], [-0.02, 7.085, 2.939], [2.049, 8.431, 2.943], [2.01, 9.872, 0.963], [-0.05, 5.644, 4.938], [-0.022, 7.083, 6.84], [1.999, 8.386, 6.838], [2.012, 9.876, 4.905], [4.046, -0.012, 0.93], [4.016, 1.409, 2.941], [5.991, 2.875, 2.977], [5.978, 4.268, 0.964], [4.04, -0.02, 4.937], [4.018, 1.408, 6.839], [5.946, 2.829, 6.805], [5.974, 4.27, 4.906], [4.006, 5.725, 0.976], [4.02, 7.082, 2.942], [5.945, 8.51, 2.936], [5.978, 9.868, 0.964], [4.043, 5.691, 4.893], [4.017, 7.083, 6.838], [5.99, 8.465, 6.845], [5.978, 9.869, 4.905]]}}, "second_layer": {"material": "Ge", "cell": "four atoms", "unstrained_a_by_Vegards_law_A": 5.65, "mean_strain_in_plane_percent": 0.0, "strain_along_growth_axis_percent": -0.0, "mean_tensile_stress_in_plane_GPa": -0.1, "mean_bond_lengths_A": {"Ge–Ge": 2.447}, "band_gap_eV": {"HSE06": 0.812, "HSE06 with spin–orbit coupling": 0.716}, "HSE06_valleys_above_conduction_edge_eV": {"L": [-0.0, -0.0, 0.0, 0.0], "Γ": [0.09], "Δ": [0.24, 0.24, 0.24], "X": [0.44, 0.44, 0.44]}, "r2SCAN_splitting_of_top_two_valence_bands_eV": 0.0, "structure_before_relaxing": {"cell_A": [[3.995, 0.0, 0.0], [0.0, 5.65, 0.0], [0.0, 0.0, 3.995]], "symbols": ["Ge", "Ge", "Ge", "Ge"], "positions_A": [[0.0, 0.0, 0.999], [0.0, 1.412, 2.996], [1.998, 2.825, 2.996], [1.998, 4.238, 0.999]]}, "structure_after_relaxing": {"cell_A": [[3.995, 0.0, 0.0], [0.0, 5.65, 0.0], [0.0, 0.0, 3.995]], "symbols": ["Ge", "Ge", "Ge", "Ge"], "positions_A": [[0.0, 0.0, 0.999], [0.0, 1.412, 2.996], [1.998, 2.825, 2.996], [1.998, 4.238, 0.999]]}}, "superlattice_before_relaxing": {"cell_A": [[7.99, 0.0, 0.0], [0.0, 11.3, 0.0], [0.0, 0.0, 31.629]], "symbols": ["Al", "As", "Al", "As", "Al", "As", "Al", "As", "Al", "As", "Al", "As", "Ga", "P", "Al", "As", "Al", "As", "Al", "As", "Al", "P", "Al", "P", "Al", "P", "Al", "P", "Al", "P", "Al", "P", "Al", "As", "Al", "As", "Al", "As", "Al", "As", "Al", "As", "Al", "As", "Ga", "P", "Al", "As", "Al", "As", "Al", "As", "Al", "P", "Al", "P", "Al", "P", "Al", "P", "Al", "P", "Al", "P", "Ge", "Ge", "Ge", "Ge", "Ge", "Ge", "Ge", "Ge", "Ge", "Ge", "Ge", "Ge", "Ge", "Ge", "Ge", "Ge", "Ge", "Ge", "Ge", "Ge", "Ge", "Ge", "Ge", "Ge", "Ge", "Ge", "Ge", "Ge", "Ge", "Ge", "Ge", "Ge", "Ge", "Ge", "Ge", "Ge", "Ge", "Ge", "Ge", "Ge", "Ge", "Ge", "Ge", "Ge", "Ge", "Ge", "Ge", "Ge", "Ge", "Ge", "Ge", "Ge", "Ge", "Ge", "Ge", "Ge", "Ge", "Ge", "Ge", "Ge", "Ge", "Ge", "Ge", "Ge"], "positions_A": [[7.938, 11.243, 0.975], [7.967, 1.408, 2.94], [1.996, 2.819, 2.934], [2.013, 4.27, 0.962], [7.945, 11.235, 4.893], [7.97, 1.411, 6.84], [2.046, 2.773, 6.844], [2.013, 4.269, 4.904], [7.982, 5.676, 0.929], [7.97, 7.085, 2.939], [2.049, 8.431, 2.943], [2.01, 9.872, 0.963], [7.94, 5.644, 4.938], [7.968, 7.083, 6.84], [1.999, 8.386, 6.838], [2.012, 9.876, 4.905], [4.046, 11.288, 0.93], [4.016, 1.409, 2.941], [5.991, 2.875, 2.977], [5.978, 4.268, 0.964], [4.04, 11.28, 4.937], [4.018, 1.408, 6.839], [5.946, 2.829, 6.805], [5.974, 4.27, 4.906], [4.006, 5.725, 0.976], [4.02, 7.082, 2.942], [5.945, 8.51, 2.936], [5.978, 9.868, 0.964], [4.043, 5.691, 4.893], [4.017, 7.083, 6.838], [5.99, 8.465, 6.845], [5.978, 9.869, 4.905], [7.938, 11.243, 8.799], [7.967, 1.408, 10.764], [1.996, 2.819, 10.759], [2.013, 4.27, 8.786], [7.945, 11.235, 12.717], [7.97, 1.411, 14.664], [2.046, 2.773, 14.668], [2.013, 4.269, 12.728], [7.982, 5.676, 8.753], [7.97, 7.085, 10.764], [2.049, 8.431, 10.767], [2.01, 9.872, 8.788], [7.94, 5.644, 12.762], [7.968, 7.083, 14.664], [1.999, 8.386, 14.662], [2.012, 9.876, 12.73], [4.046, 11.288, 8.755], [4.016, 1.409, 10.765], [5.991, 2.875, 10.801], [5.978, 4.268, 8.788], [4.04, 11.28, 12.761], [4.018, 1.408, 14.663], [5.946, 2.829, 14.629], [5.974, 4.27, 12.73], [4.006, 5.725, 8.8], [4.02, 7.082, 10.767], [5.945, 8.51, 10.76], [5.978, 9.868, 8.788], [4.043, 5.691, 12.718], [4.017, 7.083, 14.662], [5.99, 8.465, 14.669], [5.978, 9.869, 12.729], [7.99, 0.0, 16.647], [7.99, 1.412, 18.645], [1.998, 2.825, 18.645], [1.998, 4.238, 16.647], [7.99, 0.0, 20.642], [7.99, 1.412, 22.64], [1.998, 2.825, 22.64], [1.998, 4.238, 20.642], [7.99, 0.0, 24.637], [7.99, 1.412, 26.635], [1.998, 2.825, 26.635], [1.998, 4.238, 24.637], [7.99, 0.0, 28.632], [7.99, 1.412, 30.63], [1.998, 2.825, 30.63], [1.998, 4.238, 28.632], [7.99, 5.65, 16.647], [7.99, 7.062, 18.645], [1.998, 8.475, 18.645], [1.998, 9.888, 16.647], [7.99, 5.65, 20.642], [7.99, 7.062, 22.64], [1.998, 8.475, 22.64], [1.998, 9.888, 20.642], [7.99, 5.65, 24.637], [7.99, 7.062, 26.635], [1.998, 8.475, 26.635], [1.998, 9.888, 24.637], [7.99, 5.65, 28.632], [7.99, 7.062, 30.63], [1.998, 8.475, 30.63], [1.998, 9.888, 28.632], [3.995, 0.0, 16.647], [3.995, 1.412, 18.645], [5.993, 2.825, 18.645], [5.993, 4.238, 16.647], [3.995, 0.0, 20.642], [3.995, 1.412, 22.64], [5.993, 2.825, 22.64], [5.993, 4.238, 20.642], [3.995, 0.0, 24.637], [3.995, 1.412, 26.635], [5.993, 2.825, 26.635], [5.993, 4.238, 24.637], [3.995, 0.0, 28.632], [3.995, 1.412, 30.63], [5.993, 2.825, 30.63], [5.993, 4.238, 28.632], [3.995, 5.65, 16.647], [3.995, 7.062, 18.645], [5.993, 8.475, 18.645], [5.993, 9.888, 16.647], [3.995, 5.65, 20.642], [3.995, 7.062, 22.64], [5.993, 8.475, 22.64], [5.993, 9.888, 20.642], [3.995, 5.65, 24.637], [3.995, 7.062, 26.635], [5.993, 8.475, 26.635], [5.993, 9.888, 24.637], [3.995, 5.65, 28.632], [3.995, 7.062, 30.63], [5.993, 8.475, 30.63], [5.993, 9.888, 28.632]]}, "superlattice_after_relaxing": {"cell_A": [[7.99, 0.0, 0.0], [0.0, 11.3, 0.0], [0.0, 0.0, 31.629]], "symbols": ["Al", "As", "Al", "As", "Al", "As", "Al", "As", "Al", "As", "Al", "As", "Ga", "P", "Al", "As", "Al", "As", "Al", "As", "Al", "P", "Al", "P", "Al", "P", "Al", "P", "Al", "P", "Al", "P", "Al", "As", "Al", "As", "Al", "As", "Al", "As", "Al", "As", "Al", "As", "Ga", "P", "Al", "As", "Al", "As", "Al", "As", "Al", "P", "Al", "P", "Al", "P", "Al", "P", "Al", "P", "Al", "P", "Ge", "Ge", "Ge", "Ge", "Ge", "Ge", "Ge", "Ge", "Ge", "Ge", "Ge", "Ge", "Ge", "Ge", "Ge", "Ge", "Ge", "Ge", "Ge", "Ge", "Ge", "Ge", "Ge", "Ge", "Ge", "Ge", "Ge", "Ge", "Ge", "Ge", "Ge", "Ge", "Ge", "Ge", "Ge", "Ge", "Ge", "Ge", "Ge", "Ge", "Ge", "Ge", "Ge", "Ge", "Ge", "Ge", "Ge", "Ge", "Ge", "Ge", "Ge", "Ge", "Ge", "Ge", "Ge", "Ge", "Ge", "Ge", "Ge", "Ge", "Ge", "Ge", "Ge", "Ge"], "positions_A": [[7.935, 11.206, 0.976], [7.964, 1.32, 2.977], [1.996, 2.709, 2.957], [2.007, 4.195, 1.008], [7.943, 11.146, 4.92], [7.97, 1.329, 6.859], [2.046, 2.691, 6.85], [2.014, 4.186, 4.91], [7.988, 5.61, 0.983], [7.967, 6.998, 2.994], [2.046, 8.329, 2.955], [2.004, 9.828, 1.005], [7.941, 5.558, 4.977], [7.969, 7.002, 6.869], [1.998, 8.305, 6.847], [2.012, 9.791, 4.909], [4.049, 11.221, 0.978], [4.019, 1.321, 2.996], [5.992, 2.776, 3.004], [5.985, 4.2, 1.007], [4.041, 11.192, 4.976], [4.017, 1.327, 6.867], [5.946, 2.744, 6.818], [5.974, 4.187, 4.922], [3.999, 5.65, 1.032], [4.023, 6.995, 2.997], [5.948, 8.417, 2.958], [5.985, 9.814, 1.007], [4.043, 5.606, 4.932], [4.015, 7.003, 6.865], [5.99, 8.381, 6.855], [5.977, 9.785, 4.92], [7.937, 11.163, 8.816], [7.967, 1.325, 10.783], [1.996, 2.732, 10.754], [2.012, 4.187, 8.788], [7.943, 11.132, 12.725], [7.975, 1.361, 14.641], [2.05, 2.723, 14.664], [2.014, 4.187, 12.706], [7.983, 5.594, 8.775], [7.969, 7.006, 10.778], [2.048, 8.349, 10.766], [2.008, 9.794, 8.791], [7.942, 5.549, 12.766], [7.974, 6.999, 14.657], [1.997, 8.322, 14.682], [2.012, 9.786, 12.727], [4.044, 11.206, 8.776], [4.015, 1.326, 10.785], [5.99, 2.788, 10.797], [5.978, 4.187, 8.792], [4.039, 11.184, 12.774], [4.011, 1.348, 14.654], [5.941, 2.776, 14.631], [5.972, 4.186, 12.711], [4.004, 5.64, 8.815], [4.019, 7.003, 10.772], [5.944, 8.427, 10.744], [5.978, 9.791, 8.784], [4.04, 5.598, 12.71], [4.009, 7.003, 14.644], [5.991, 8.376, 14.632], [5.974, 9.779, 12.698], [7.988, 0.007, 16.69], [7.993, 1.514, 18.623], [1.998, 2.94, 18.634], [2.005, 4.268, 16.582], [7.991, 0.098, 20.624], [7.99, 1.506, 22.623], [1.998, 2.918, 22.637], [1.998, 4.328, 20.64], [7.991, 0.093, 24.62], [7.991, 1.51, 26.611], [1.999, 2.925, 26.635], [1.999, 4.333, 24.634], [7.991, 0.112, 28.609], [7.983, 1.426, 30.663], [2.0, 2.838, 30.582], [1.997, 4.339, 28.64], [7.987, 5.687, 16.637], [7.993, 7.166, 18.605], [2.001, 8.587, 18.647], [2.0, 9.894, 16.589], [7.991, 5.743, 20.607], [7.99, 7.155, 22.611], [1.998, 8.568, 22.635], [1.997, 9.983, 20.645], [7.99, 5.746, 24.612], [7.992, 7.152, 26.614], [1.998, 8.567, 26.632], [1.999, 9.979, 24.633], [7.988, 5.76, 28.619], [7.989, 7.105, 30.659], [1.999, 8.507, 30.561], [1.997, 9.996, 28.62], [3.998, 0.032, 16.643], [3.993, 1.516, 18.605], [5.993, 2.932, 18.627], [5.985, 4.271, 16.583], [3.996, 0.095, 20.608], [3.997, 1.504, 22.613], [5.993, 2.919, 22.633], [5.994, 4.327, 20.632], [3.996, 0.094, 24.614], [3.996, 1.509, 26.609], [5.993, 2.922, 26.63], [5.993, 4.333, 24.63], [3.996, 0.108, 28.606], [4.003, 1.428, 30.656], [5.991, 2.849, 30.572], [5.994, 4.341, 28.63], [3.999, 5.7, 16.643], [3.993, 7.168, 18.613], [5.99, 8.58, 18.636], [5.991, 9.898, 16.582], [3.996, 5.74, 20.611], [3.996, 7.154, 22.614], [5.993, 8.57, 22.637], [5.994, 9.981, 20.638], [3.996, 5.747, 24.619], [3.995, 7.152, 26.624], [5.994, 8.566, 26.65], [5.993, 9.978, 24.643], [3.999, 5.756, 28.632], [3.997, 7.104, 30.672], [5.991, 8.53, 30.62], [5.995, 9.997, 28.647]]}, "run_times": ["r²SCAN+rVV10 relaxation of a strained layer in VASP, 2 runs (4 to 32 atoms): 65 to 1,083 s each on 16 vCPUs (AMD EPYC, Intel Xeon).", "r²SCAN and HSE06 levels of a strained layer in VASP, 2 runs (4 to 32 atoms): 246 to 713 s each on 16 vCPUs (AMD EPYC, Intel Xeon).", "r²SCAN levels of a strained layer, without and with spin–orbit coupling, in VASP, 2 runs (4 to 32 atoms): 62 to 378 s each on 16 vCPUs (AMD EPYC, Intel Xeon).", "r²SCAN relaxation of the superlattice in VASP (128 atoms): 2,035 s on 60 vCPUs (AMD EPYC)."]}